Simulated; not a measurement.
{"formula": "SrCuIn5", "space_group": "P4/mmm", "property": "electric field gradients and quadrupole couplings", "method": {"name": "r²SCAN", "program": "dft", "known_error": "In our tests on 74 crystals, 83 quadrupole couplings of various elements lay typically 10% from the measured ones, and within 25% four times in five, though small ones can be far off."}, "notes": ["The gradients are for atoms at rest. Vzz is the tensor's principal value of largest size. A coupling is the size of eQVzz/h, for the isotope's tabulated quadrupole moment Q (Stone, IAEA, INDC(NDS)-0833, 2021). A site's number counts its element's sites in the structure's order.", "Spin–orbit coupling is left out, which can move the gradients at and beside In. In our tests it moved some heavy elements' by next to nothing, and Bi's in Bi₂Se₃ by over half.", "At Sr, In1 and In2, a coarser mesh of k-points may change the gradient by up to a quarter, or by 0.04 × 10²¹ V/m² where it is small."], "caution": "Some of these results are doubtful; see the notes after them.", "structure": {"cell": {"a": 4.76, "c": 7.689}, "sites": [["Sr", "1a", 0, 0, 0], ["Cu", "1b", 0, 0, 0.5], ["In", "1c", 0.5, 0.5, 0], ["In", "4i", 0, 0.5, 0.3066]], "relaxed_in": "r²SCAN", "starting_structure": "a calculated one from the Alexandria database"}, "values": {"sites": {"Sr": {"Vzz_1e21_V_per_m2": 1.54, "asymmetry": 0.0, "isotope": "87Sr", "quadrupole_coupling_size_MHz": 11.4, "highest_NQR_line_MHz": 1.89}, "Cu": {"Vzz_1e21_V_per_m2": -0.27, "asymmetry": 0.0, "Vzz_axis": "along c", "isotope": "63Cu", "quadrupole_coupling_size_MHz": 1.44, "highest_NQR_line_MHz": 0.718}, "In1": {"Vzz_1e21_V_per_m2": 7.54, "asymmetry": 0.0, "isotope": "115In", "quadrupole_coupling_size_MHz": 141, "highest_NQR_line_MHz": 23.5}, "In2": {"Vzz_1e21_V_per_m2": 12.8, "asymmetry": 0.02, "isotope": "115In", "quadrupole_coupling_size_MHz": 240, "highest_NQR_line_MHz": 40.0}}}, "ground_state": {"method": "r²SCAN", "program": "dft", "energy_above_hull_meV_per_atom": 71, "magnetic_order": "none"}, "notes_on_the_results": {"notes": ["At Cu, a coarser mesh of k-points changes the gradient by 19%.", "By Löwdin's projections, Cu's d orbitals hold 9.72 electrons, and dxy + dx²−y² − (dxz + dyz)/2 − dz² is −0.01, with z along the axis of Vzz. These counts move charge from anions to cations, so they compare only between sites with like neighbours, and to about 0.03 electron. A positive imbalance makes Vzz more positive, but uneven p orbitals, which aren't counted, often outweigh it."]}, "run_times": {"this_property": ["r²SCAN single point with electric field gradients (7 atoms, 2,268 k-points): 13 s on 16 vCPUs (AMD EPYC).", "r²SCAN single point with electric field gradients (7 atoms, 1,210 k-points): 22 s on 4 vCPUs (AMD EPYC).", "r²SCAN single point (7 atoms, 512 k-points): 22 s on 4 vCPUs (AMD EPYC).", "Together these used 6.4 vCPU-minutes."]}}